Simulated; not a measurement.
{"formula": "NaTl2InBr6", "space_group": "R-3", "property": "band gap", "method": {"name": "HSE06, without phonons or spin–orbit coupling, but for the values that name the coupling", "program": "dft", "known_error": "In our tests on 150 semiconductors to which it gave 1 to 4 eV, HSE06 missed the measured gap by 0.3 eV on average, and was up to about 1 eV too narrow in ionic ones."}, "notes": ["HSE06's band edges were sought on its k-mesh, at points where the ground state's bands lie at or near their edges, and where its own levels pointed to a narrower gap. So a place that symmetry doesn't fix is usually taken from those bands, and is only rough.", "The change that spin–orbit coupling makes to the gap is from HSE06 made self-consistent with it.", "In our tests on five halides of Tl or Pb, HSE06's gap with the coupling was 0.4 to 1.0 eV narrower than the measured one.", "Coordinates of k are in the reciprocal axes of the conventional cell."], "values": {"band_gap_eV": 3.31, "gap_type": "indirect", "valence_top_at": "near k = (0.12, −0.1, 1.19)", "conduction_bottom_at": "Γ", "least_direct_gap_eV": 3.58, "least_direct_gap_at": "near k = (0, 0, 0.17)", "band_gap_with_spin_orbit_eV": 3.28, "least_direct_gap_with_spin_orbit_eV": 3.51}, "structure": {"cell": {"a": 7.831, "c": 17.81}, "sites": [["Na", "3a", 0, 0, 0], ["Tl", "6c", 0, 0, 0.2585], ["In", "3b", 0, 0, 0.5], ["Br", "18f", 0.0229, 0.4322, 0.2524]], "relaxed_in": "r²SCAN+rVV10", "starting_structure": "a calculated one from the Alexandria database"}, "ground_state": {"method": "r²SCAN+rVV10", "program": "dft", "energy_above_hull_meV_per_atom": 23, "band_gap_eV": 2.77, "band_gap_with_spin_orbit_eV": 2.75, "magnetic_order": "none"}, "notes_on_the_results": {"notes": ["The remaining notes are on the crystal's structure and ground state.", "The crystal's relaxation began in space group R3 with 10 atoms in the primitive cell, and ended within 0.03 Å of the higher symmetry of space group R-3."]}, "run_times": {"this_property": ["HSE06 single point with band energies, 2 runs (10 atoms): 45 s (16 k-points, bands at 2 k-points) and 46 s (3×3×3 k-mesh, bands at 5 k-points) on 16 vCPUs (Intel Xeon).", "HSE06+SOC single point with band energies (10 atoms, 16 k-points, bands at 2 k-points): 4.9 min on 16 vCPUs (Intel Xeon).", "Together these used 1.7 vCPU-hours."]}}